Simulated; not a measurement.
{"formula": "GaAs", "space_group": "F-43m", "property": "a dopant's or impurity's charge states, levels and formation energy", "of": {"defect": "Pd on Ga's site"}, "series": ["Guests on Ga's site in GaAs (F-43m)", "Pd on Ga's site in different crystals"], "results": {"r²SCAN": {"method": {"name": "r²SCAN supercell at one k-point, searched from several starting structures in PBEsol, corrected for its size, and set against HSE06's band edges, with the energies of the states that are stable or nearly so from a larger supercell of 128 atoms at four k-points", "program": "VASP 6.6.1 for the supercells and the alignment of the band edges, and our DFT code for the host's permittivities, gap in HSE06 and competing phases, with our own scripts for the search, the relaxations and the size correction", "known_error": "As it's run here, against 33 measured levels of 4d and 5d metals on a site (21 in Si or Ge), this method was 0.18 eV off on average, or 14% of the gap (35% at worst), and mostly too high, where guessing mid-gap is 26% off. Any that it didn't find in the gap (5) count as at its edge. That passed our mark. The tests of the method as it's run here weren't blind: the calculation, and our rules for which values count, were refined after results on those cases had been seen, though nothing was fitted to them. Localised holes have come out as much as 0.8 eV too deep, which for Zn in Ga₂O₃ was 108% of the measured depth. Formation energies were checked only for 8 interstitial 3d metals in Si, and were 0.43 eV (16%) from measured ones on average, and mostly too low.", "formation_energies": "They are VASP's, all raised by 0.02 eV, which is our DFT code's difference from it on single points at a charge of −1, each with its own elements. That is because VASP's PAW files here are lighter."}, "values": {"host_band_gap_in_HSE06_eV": 1.36, "stable_charges": null, "transition_levels": [{"charges": "0/-1", "above_valence_band_eV": null, "below_conduction_band_eV": null}, {"charges": "-1/-2", "above_valence_band_eV": 1.08, "below_conduction_band_eV": 0.27}], "formation_energy_with_fermi_level_at_valence_band_top_eV": {"0": null, "-1": 2.64, "-2": 3.72, "-3": 5.55}, "formation_energy_with_fermi_level_in_mid_gap_eV": null, "growth_for_these_energies": {"favours_the_defect": "most", "chemical_potentials_from_elements_at_0_K_eV": {"Pd": -0.62, "Ga": -0.7}, "in_equilibrium_with": ["solid PdAs₂ from the Materials Project", "solid Pd₂Ga from the Materials Project"]}, "unpaired_electrons": {"0": 1, "-1": null, "-2": 1}}, "bader_charges": {"method": "Bader's partition of r²SCAN's density in our DFT code, on VASP's structures and spins, in units of e. They are usually much smaller than formal charges.", "by_the_cell's_charge": {"−1": {"guest": -0.19, "atom_that_it_replaces": 0.77, "nearest_neighbours": [{"element": "As", "count": 4, "mean_charge": -0.57, "in_the_perfect_crystal": -0.77}]}, "−2": {"guest": -0.22, "atom_that_it_replaces": 0.77, "nearest_neighbours": [{"element": "As", "count": 4, "mean_charge": -0.61, "in_the_perfect_crystal": -0.77}]}}}, "second_code": {"method": "Our DFT code repeated the stable states in r²SCAN as single points on VASP's structures and spins, with its own PAW files and its own energies of the elements. It then searched each for a lower electronic state, with the spin free and the atoms held. The structures, the band edges, any change in a larger supercell and any hydrogen-like estimate are taken from the first calculation, so those aren't checked. For a localised carrier only the closed shell at its structure was repeated, since its energy is taken from that.", "levels_above_valence_band": {"(−1/−2)": {"VASP_eV": 1.08, "dft_eV": 1.08, "difference_as_percent_of_the_gap": 0.0}}, "search_by_charge": {"−1": "It found no state more than 0.05 eV lower.", "−2": "It found no state more than 0.05 eV lower."}}, "g0w0": {"method": "Our DFT code ran G₀W₀ from r²SCAN, without spin–orbit coupling, on the host's own cell, with a k-mesh of 4×4×4, and on the defect's closed shells, with the supercell's 54 sites and one k-point. A closed shell's quasiparticle gives the level with the atoms held, and our own code corrects that for the cell's size, taking its charge as a point. VASP's energy of the relaxation that follows is added where an electron leaves, and subtracted where one arrives. A level that takes several electrons at once is the mean of its steps. These levels weren't converged in the cell's size or checked against measurements, and a d or f level can depend strongly on the functional from which G₀W₀ starts.", "host's_gap_eV": 1.41, "levels": {"(−1/−2)": {"r²SCAN's_level_as_percent_of_HSE06's_gap": 80, "G₀W₀'s_level_above_its_valence_band_eV": 1.18, "as_percent_of_its_gap": 83, "steps": [{"from_charge": -1, "to_charge": -2, "G₀W₀'s_level_with_the_atoms_held_eV": 1.42, "r²SCAN's_relaxation_energy_eV": 0.14, "change_in_a_larger_supercell_eV": -0.11}]}}}}, "HSE06": {"method": {"name": "HSE06 supercell at one k-point, with the atoms relaxed from where r²SCAN left them after a search in PBEsol, and corrected for its size, with r²SCAN's changes of energy in a larger supercell of 128 atoms at four k-points", "program": "Our DFT code, after the semilocal runs in VASP 6.6.1, with our own scripts for the search, the relaxations and the size correction", "known_error": "As it's run here, against 33 measured levels of 4d and 5d metals on a site (21 in Si or Ge), this method was 0.12 eV off on average, or 10% of the gap (32% at worst), and mostly too high, where guessing mid-gap is 26% off. Any that it didn't find in the gap (6) count as at its edge. That passed our mark. The tests of the method as it's run here weren't blind: the calculation, and our rules for which values count, were refined after results on those cases had been seen, though nothing was fitted to them. It usually binds a localised hole less deeply than the study in r²SCAN does."}, "values": {"host_band_gap_eV": 1.36, "stable_charges": null, "transition_levels": [{"charges": "0/-1", "above_valence_band_eV": null, "below_conduction_band_eV": null}, {"charges": "-1/-2", "above_valence_band_eV": 1.04, "below_conduction_band_eV": 0.32}]}}, "DD-RSH-CAM": {"method": {"name": "DD-RSH-CAM supercell at one k-point, with the atoms relaxed from where r²SCAN left them after a search in PBEsol, and corrected for its size, with r²SCAN's changes of energy in a larger supercell of 128 atoms at four k-points", "program": "Our DFT code, after the semilocal runs in VASP 6.6.1, with our own scripts for the search, the relaxations and the size correction", "known_error": "As it's run here, against 31 measured levels of 4d and 5d metals on a site (21 in Si or Ge), this method was 0.17 eV off on average, or 13% of the gap (32% at worst), and mostly too high, where guessing mid-gap is 25% off. Any that it didn't find in the gap (6) count as at its edge. That passed our mark. It gave no value for 2 more. The tests of the method as it's run here weren't blind: the calculation, and our rules for which values count, were refined after results on those cases had been seen, though nothing was fitted to them. Localised holes have come out over 1 eV too deep, which for Li in MgO is over 150% of the measured depth."}, "values": {"host_band_gap_eV": 1.57, "stable_charges": null, "transition_levels": [{"charges": "0/-1", "above_valence_band_eV": null, "below_conduction_band_eV": null}, {"charges": "-1/-2", "above_valence_band_eV": 1.06}]}}}, "explaining_quantities": {"about": "These are for the first supercell, and the charges that came out stable, except those whose energy is only an estimate. Each functional relaxes from the last one's structure, and stops once it's predicted to gain under 8 meV more (16 in r²SCAN, after its first step), so distances may be a few hundredths of an Å off its own minimum, or still the last one's. One k-point can split bonds that should be equal, by as much as 6% for a soft centre in a narrow gap, and so a splitting of that size doesn't show a real distortion. A guest's move off its site may be false too. Orbitals are Kohn–Sham ones at the supercell's one k-point, which misses the band edges, and count from that functional's own valence-band top with no correction for the cell's charge, so they aren't transition levels. The nearest atoms needn't all be bonded.", "host_band_edges_on_r²SCAN's_structure_with_the_mean_potentials_aligned": {"r²SCAN": {"valence_band_top_eV": 0.0, "conduction_band_bottom_eV": 0.93}, "HSE06": {"valence_band_top_eV": -0.17, "conduction_band_bottom_eV": 1.19}}, "host_static_permittivity_in_r²SCAN_principal_values": [13.6, 13.6, 13.6], "r²SCAN": {"moments_and_shares": "within VASP's atomic spheres", "nearest_atoms_of_the_replaced_atom_Å": {"As": [2.45, 2.45, 2.45, 2.45]}, "by_charge": {"0": {"is_settled": false, "nearest_atoms_Å": {"As": [2.43, 2.43, 2.43, 2.43]}, "guest_off_its_site_Å": 0.05, "largest_move_of_a_host_atom_Å": 0.09, "percent_of_the_trapped_carrier_on_the_guest": 42}, "-1": {"is_settled": false, "nearest_atoms_Å": {"As": [2.4, 2.4, 2.43, 2.44]}, "guest_off_its_site_Å": 0.01, "largest_move_of_a_host_atom_Å": 0.14, "the_cell's_moment_μB": 0, "highest_filled_orbital": {"eV": 0.37, "percent_on_the_guest": 40}, "lowest_empty_orbital": {"eV": 0.79, "percent_on_the_guest": 37}}, "-2": {"is_settled": false, "nearest_atoms_Å": {"As": [2.41, 2.42, 2.42, 2.42]}, "guest_off_its_site_Å": 0.03, "largest_move_of_a_host_atom_Å": 0.08, "the_cell's_moment_μB": 1, "moment_on_the_guest_μB": 0.34, "highest_filled_orbital": {"eV": 0.71, "percent_on_the_guest": 36}, "lowest_empty_orbital": {"eV": 1.2, "percent_on_the_guest": 45}}}}, "HSE06": {"moments_and_shares": "Hirshfeld's and Voronoi's, in our DFT code", "nearest_atoms_of_the_replaced_atom_Å": {"As": [2.45, 2.45, 2.45, 2.45]}, "by_charge": {"+1": {"is_settled": false, "nearest_atoms_Å": {"As": [2.39, 2.4, 2.47, 2.47]}, "guest_off_its_site_Å": 0.21, "the_cell's_moment_μB": 0, "highest_filled_orbital": {"eV": -0.42, "percent_on_the_guest": 6}, "lowest_empty_orbital": {"eV": 0.67, "percent_on_the_guest": 23}}, "0": {"is_settled": false, "nearest_atoms_Å": {"As": [2.42, 2.43, 2.44, 2.44]}, "guest_off_its_site_Å": 0.1, "largest_move_of_a_host_atom_Å": 0.12, "the_cell's_moment_μB": 1, "moment_on_the_guest_μB": 0.35, "highest_filled_orbital": {"eV": 0.02, "percent_on_the_guest": 20}, "lowest_empty_orbital": {"eV": 0.77, "percent_on_the_guest": 22}}, "-1": {"is_settled": false, "nearest_atoms_Å": {"As": [2.39, 2.39, 2.43, 2.44]}, "guest_off_its_site_Å": 0.01, "largest_move_of_a_host_atom_Å": 0.17, "the_cell's_moment_μB": 0, "highest_filled_orbital": {"eV": 0.17, "percent_on_the_guest": 24}, "lowest_empty_orbital": {"eV": 1.14, "percent_on_the_guest": 28}}, "-2": {"is_settled": false, "nearest_atoms_Å": {"As": [2.4, 2.4, 2.41, 2.41]}, "guest_off_its_site_Å": 0.03, "largest_move_of_a_host_atom_Å": 0.1, "the_cell's_moment_μB": 1, "moment_on_the_guest_μB": 0.39, "highest_filled_orbital": {"eV": 0.54, "percent_on_the_guest": 22}, "lowest_empty_orbital": {"eV": 1.63, "percent_on_the_guest": 35}}}}, "DD-RSH-CAM": {"moments_and_shares": "Hirshfeld's and Voronoi's, in our DFT code", "nearest_atoms_of_the_replaced_atom_Å": {"As": [2.45, 2.45, 2.45, 2.45]}, "by_charge": {"+1": {"is_settled": false, "nearest_atoms_Å": {"As": [2.38, 2.4, 2.46, 2.46]}, "guest_off_its_site_Å": 0.21, "the_cell's_moment_μB": 0, "highest_filled_orbital": {"eV": -0.4, "percent_on_the_guest": 6}, "lowest_empty_orbital": {"eV": 0.75, "percent_on_the_guest": 18}}, "0": {"is_settled": false, "nearest_atoms_Å": {"As": [2.41, 2.42, 2.43, 2.43]}, "guest_off_its_site_Å": 0.1, "the_cell's_moment_μB": 1, "moment_on_the_guest_μB": 0.38, "highest_filled_orbital": {"eV": 0.02, "percent_on_the_guest": 18}, "lowest_empty_orbital": {"eV": 0.82, "percent_on_the_guest": 19}}, "-1": {"is_settled": false, "nearest_atoms_Å": {"As": [2.38, 2.38, 2.43, 2.43]}, "guest_off_its_site_Å": 0.02, "largest_move_of_a_host_atom_Å": 0.17, "the_cell's_moment_μB": 0, "highest_filled_orbital": {"eV": 0.18, "percent_on_the_guest": 21}, "lowest_empty_orbital": {"eV": 1.22, "percent_on_the_guest": 27}}, "-2": {"is_settled": false, "nearest_atoms_Å": {"As": [2.4, 2.4, 2.41, 2.41]}, "guest_off_its_site_Å": 0.03, "largest_move_of_a_host_atom_Å": 0.1, "the_cell's_moment_μB": 1, "moment_on_the_guest_μB": 0.43, "highest_filled_orbital": {"eV": 0.52, "percent_on_the_guest": 18}, "lowest_empty_orbital": {"eV": 1.79, "percent_on_the_guest": 36}}}}}, "structure": {"host": {"relaxed_in": "r²SCAN", "relaxed_by": "our DFT code", "cell": {"a": 5.668}, "sites": [["Ga", "4a", 0, 0, 0], ["As", "4c", 0.25, 0.25, 0.25]], "starting_structure": "a measured one from the Crystallography Open Database"}, "defect_in_r²SCAN": {"supercell_vectors_Å": [[-8.502, 0.0, 8.502], [0.0, 8.502, 8.502], [-8.502, 8.502, 0.0]], "the_16_nearest_atoms_from_the_guest_by_charge_Å": {"0, not settled": [["As", -1.34, -1.48, 1.38], ["As", 1.45, 1.29, 1.46], ["As", -1.44, 1.31, -1.46], ["As", 1.36, -1.48, -1.37], ["Ga", -2.81, 2.77, -0.05], ["Ga", 2.82, 2.77, 0.03], ["Ga", -2.79, -0.01, 2.8], ["Ga", 2.79, -0.01, -2.81], ["Ga", 0.04, 2.78, 2.83], ["Ga", -0.05, 2.78, -2.83], ["Ga", -2.81, -2.87, -0.02], ["Ga", 2.83, -2.88, 0.01], ["Ga", -2.85, -0.03, -2.86], ["Ga", -0.01, -2.88, -2.84], ["Ga", 0.02, -2.88, 2.84], ["Ga", 2.86, -0.03, 2.87]], "-1, not settled": [["As", 1.3, -1.49, -1.36], ["As", -1.33, -1.49, 1.34], ["As", 1.38, 1.41, 1.42], ["As", -1.4, 1.4, -1.42], ["Ga", 2.74, 0.01, -2.77], ["Ga", -2.76, 0.01, 2.76], ["Ga", 2.8, 0.07, 2.82], ["Ga", 2.8, -2.84, 0.0], ["Ga", -2.82, 0.07, -2.83], ["Ga", 2.8, 2.86, 0.05], ["Ga", -2.81, 2.85, -0.07], ["Ga", -2.83, -2.84, -0.02], ["Ga", 0.05, 2.87, 2.82], ["Ga", 0.0, -2.85, 2.83], ["Ga", -0.07, 2.86, -2.83], ["Ga", -0.03, -2.85, -2.85]], "-2, not settled": [["As", -1.4, 1.38, -1.41], ["As", 1.36, -1.46, -1.37], ["As", -1.36, -1.46, 1.37], ["As", 1.4, 1.38, 1.41], ["Ga", -2.78, -0.05, 2.79], ["Ga", 2.78, -0.05, -2.79], ["Ga", -2.81, 2.8, -0.06], ["Ga", 2.81, 2.8, 0.07], ["Ga", -2.81, 0.04, -2.81], ["Ga", -0.06, 2.8, -2.81], ["Ga", 2.81, 0.04, 2.81], ["Ga", 0.06, 2.81, 2.82], ["Ga", 2.81, -2.85, -0.04], ["Ga", -2.81, -2.86, 0.04], ["Ga", -0.03, -2.86, 2.82], ["Ga", 0.03, -2.86, -2.82]]}}}, "notes": {"on all the methods": ["Charges from +1 to −3 were calculated, in a supercell of 54 atoms whose images lie 12.0 Å apart. There, at one mean-value k-point, away from Γ, VASP relaxed 37 defect structures with PBEsol, and then, with r²SCAN, the best at each charge that the defect held. A relaxation stops, often at its first step in the second functional, once it is predicted to gain under 4 meV more in the first or 8 meV in the second (16 after its first step), and that gain is counted. One that runs out of steps may have up to 50 meV left. The size correction (after Kumagai and Oba) uses a static permittivity of 13.6. Of the structures in PBEsol, 20 began from random distortions, at charges of +1, 0, −1, −2 and −3. Where PBEsol left other forms near the best there, the lowest few were relaxed in r²SCAN too. That stage found no clearly lower state that is counted.", "Only the nearest neighbours are listed, so longer bonds may be left out.", "Every value leaves out spin–orbit coupling, which in r²SCAN narrows the host's gap by 0.11 eV (11%).", "The host was relaxed with its symmetry kept. On a coarser k-mesh that both codes took, VASP's gap with the supercell's PAW files differs from our DFT code's in HSE06 by −0.016 eV (−1.2%), and in DD-RSH-CAM by −0.075 eV (−4.7%). The conduction-band bottom is set by our DFT code's gap, so depths below it from VASP's cells would change by as much against VASP's own.", "DD-RSH-CAM's share of exact exchange comes from the electronic permittivity in r²SCAN, and wasn't made self-consistent. Fitted to the screening in the random-phase approximation on r²SCAN's bands, its inverse range is 1.20 Å⁻¹.", "The search can still miss a lower structure. In 91 settled defects of a random sample, twelve further random starting structures at each charge that they held lowered the least energy at some Fermi level by over 0.1 eV in 11, in r²SCAN's first supercell. The median of those falls was 0.4 eV (17% of the gap), and the largest 1.9 eV. Counting unstable charges too, 27 of 424 states fell by over 0.1 eV. This record's values include no such further random structures.", "To scale any error here, 0.1 eV is 7.4% of this crystal's gap in HSE06. The tests and other runs of ours that the methods' notes cite mostly used earlier builds of the programs."], "on r²SCAN": ["Aligned by the mean electrostatic potential, HSE06's valence-band top lies 0.17 eV below r²SCAN's, and its conduction-band bottom 0.25 eV above r²SCAN's, whose gap is 0.93 eV with the supercell's settings. Unless it is said below, a deep level stays put while those edges move, so its depth changes by that edge's shift.", "With r²SCAN, VASP also relaxed the states that are stable or nearly so in a larger supercell, of 128 atoms whose images lie 16.0 Å apart, and corrected them likewise. That changed their energies by +0.21 eV at +1, +0.23 eV at 0, +0.23 eV at −1 and +0.13 eV at −2. In that cell they and the perfect crystal were last relaxed with four k-points in place of one, which by itself changed their energies by up to 0.07 eV, except that a state with a trapped or a widely spread carrier kept one, and takes that change from a state without it. One more state was run in that cell, but at a charge of 0, not every run there finished and came to rest, so its energy is less sure. The results include those changes, while the structures and the relaxation that follows a capture are the first cell's. Any other charge takes the change of the nearest one that was repeated. Counting from the valence-band top, the first cell alone gave (0/−1) at 0.71 eV; (−1/−2) at 1.19 eV. Not all of that is settled. A still larger cell might move (−1/−2) and the formation energy by up to as much again, either way.", "It isn't clear whether one of its orbitals shifts with a band edge from r²SCAN to HSE06, which leaves its donor level unsettled.", "At a charge of −1, it has 4 As at 2.40 to 2.44 Å, where Ga had 4 As at 2.45 Å. At a charge of −2, with one unpaired electron and 47% of the atoms' spin on one Pd, it has 4 As at 2.42 Å, where Ga had 4 As at 2.45 Å. At a charge of 0 the defect has the localised hole. 42% of its orbital is on one Pd, with 10% on one As nearby. The Pd's 4 bonds to As, of 2.40 to 2.44 Å, lengthen by between 0.00 and 0.03 Å.", "The following capture's numbers are only for information, and aren't settled, since the energy of one of its two charges isn't. At a charge of 0 the defect can capture an electron from the conduction-band bottom, which frees 0.65 eV. The atoms then move, by 2.3 amu^½ Å in mass-weighted distance, and give 0.13 eV to phonons, so the emission peaks at 0.51 eV. By the forces that set off that motion, the phonons' mean energy is 22 meV, and so the Huang–Rhys factor is 6.1. That makes the band 0.13 eV wide at half its height in the cold, and 0.20 eV at 300 K. The two states' parabolas cross 0.49 eV up, which is the classical barrier to capture without light. Any error in HSE06's gap passes into these energies.", "Where Pd has a partly filled d or f shell, its levels are less sure, since r²SCAN misplaces such a shell. The spin isn't settled, since in the first supercell, with two unpaired electrons the charge of −1 lies only about 0.04 eV higher than with none. That near the conduction-band bottom, and at so high a charge, (−1/−2) may not lie in the gap at all, given the error of the correction for the cell's size. No sure result came of the search for a distortion that traps a hole at a charge of −1, so a lower state at a charge of 0 may have been missed.", "At a charge of 0 the larger supercell gave no usable energy for its lowest state, so that charge's energy and levels aren't settled. That charge may be the lowest in mid-gap, so the energy there isn't settled.", "These numbers aren't settled, and are only for information. The charges that came out stable are 0, −1 and −2. With the Fermi level at the valence-band top, the formation energy came out at 1.97 eV at a charge of +1 and 1.93 eV at 0. A localised carrier's energy is from an orbital of the distorted cell without it, and moves with its band edge from r²SCAN to HSE06. Counted from the valence-band top, the runs put the level (0/−1) at 0.71 eV. In mid-gap the formation energy came out at 1.93 eV.", "The chemical potentials rest on energies at 0 K in r²SCAN, by our DFT code, of the elements, the host and any competing phases, each relaxed within its symmetry and searched for lower magnetic states in small cells. Those phases were picked from lists of known and predicted crystals by earlier calculations and learned potentials' estimates, so one may have been missed. Unmeasured cells that seem to be only the host with a little of the guest weren't counted."], "on HSE06": ["Our DFT code then relaxed the perfect cell and eight of the defect's structures in HSE06, on the same lattice. The perfect cell's atoms hardly moved. The valence-band top is the perfect cell's highest level, moved by HSE06's step from its k-point to the true top, and the gap of 1.4 eV is HSE06's by our DFT code.", "The study in r²SCAN has these doubts. At a charge of 0 the larger supercell gave no usable energy for its lowest state, so that charge's energy and levels aren't settled. That charge may be the lowest in mid-gap, so the energy there isn't settled. The hybrid started only from its structures, so a level beside a charge of 0 isn't settled here either.", "A charge of +1 isn't counted, since its last carriers may belong to the host, and stay near the defect only in so small a cell. But it may be a real state of the defect.", "At each structure's end our DFT code searched for a lower electronic state, with the net spin free. The atoms were held in that search, so it can miss a state that is lower only once they have moved. For the states that count it found none more than 0.03 eV lower.", "With r²SCAN, VASP also relaxed the states that are stable or nearly so in a larger supercell, of 128 atoms whose images lie 16.0 Å apart, and corrected them likewise. That changed their energies by +0.21 eV at +1, +0.23 eV at 0, +0.23 eV at −1 and +0.13 eV at −2. In that cell they and the perfect crystal were last relaxed with four k-points in place of one, which by itself changed their energies by up to 0.07 eV, except that a state with a trapped or a widely spread carrier kept one, and takes that change from a state without it. One more state was run in that cell, but at a charge of 0, not every run there finished and came to rest, so its energy is less sure. HSE06 wasn't run in that cell, and its energies at those charges are given the same changes. A still larger cell might move a level by up to as much again, either way. Any other charge takes the change of the nearest one that was repeated.", "As the Fermi level rises through the gap, the defect's charge seems to go from +1 to 0, then −1, then −2. (+1/0) isn't settled, and came out 0.26 eV above the valence-band top and 1.10 eV below the conduction-band bottom. (0/−1) isn't settled, and came out 0.60 eV above the valence-band top and 0.76 eV below the conduction-band bottom. (−1/−2) lies 1.04 eV above the valence-band top and 0.32 eV below the conduction-band bottom.", "Counting from the valence-band top, the study from r²SCAN's energies, in the same gap, has (0/−1) at 0.71 eV; (−1/−2) at 1.08 eV. That study's energy at a charge of 0 isn't plain r²SCAN's, whose self-interaction tends to spread a carrier. The trapped hole's energy is taken from its orbital, as calculated in the same structure without that carrier. Not all of that study's levels are settled.", "At a charge of −1, it has 4 As at 2.39 to 2.44 Å, where Ga had 4 As at 2.45 Å. At a charge of 0, with one unpaired electron and 33% of the atoms' spin on one Pd, it has 4 As at 2.43 Å, where Ga had 4 As at 2.45 Å. At a charge of −2, with one unpaired electron and 39% of the atoms' spin on one Pd, it has 4 As at 2.41 Å, where Ga had 4 As at 2.45 Å. At a charge of +1, it has 4 As at 2.39 to 2.47 Å, where Ga had 4 As at 2.45 Å.", "The defect's own relaxation in HSE06 gained 0.01 eV at +1, 0.01 eV at 0, 0.01 eV at −1, 0.00 eV at −2 and 0.00 eV at −3. With self-interaction taken out, the study in r²SCAN traps a hole 0.71 eV from the valence-band top, at a charge of 0. Methods can differ by half an eV or more on such a carrier, even on one structure.", "The following capture's numbers are only for information, and aren't settled, since its level isn't. At a charge of 0 the defect can capture an electron from the conduction-band bottom, which frees 0.76 eV. The atoms then move, by 3.4 amu^½ Å in mass-weighted distance, and give 0.20 eV to phonons, so the emission peaks at 0.56 eV. Of that relaxation, 0.03 eV is the correction for the cell's size, mostly for the ions' polarisation beyond it. The motion and its forces are only those within the cell. By the forces that set off that motion, the phonons' mean energy is 20 meV, and so the Huang–Rhys factor is 9.6. That makes the band 0.15 eV wide at half its height in the cold, and 0.24 eV at 300 K. The two states' parabolas cross 0.41 eV up, which is the classical barrier to capture without light. Any error in HSE06's gap passes into these energies.", "Where Pd has a partly filled d or f shell, its levels are less sure, since its starting structures and spins come from semilocal functionals, and a hybrid too can misplace such a shell. No sure result came of the search for a distortion that traps a hole at a charge of −1, so a lower state at a charge of 0 may have been missed."], "on DD-RSH-CAM": ["Our DFT code then relaxed the perfect cell and eight of the defect's structures in DD-RSH-CAM, on the same lattice. The perfect cell's atoms hardly moved. The valence-band top is the perfect cell's highest level, moved by DD-RSH-CAM's step from its k-point to the true top, and the gap of 1.6 eV is DD-RSH-CAM's by our DFT code. DD-RSH-CAM's share of exact exchange falls from 100% at short range to 9% at long range, which is the inverse of the crystal's electronic permittivity, and is half way between at 0.4 Å.", "The study in r²SCAN has these doubts. At a charge of 0 the larger supercell gave no usable energy for its lowest state, so that charge's energy and levels aren't settled. That charge may be the lowest in mid-gap, so the energy there isn't settled. The hybrid started only from its structures, so a level beside a charge of 0 isn't settled here either.", "A charge of +1 isn't counted, since its last carriers may belong to the host, and stay near the defect only in so small a cell. But it may be a real state of the defect.", "At each structure's end our DFT code searched for a lower electronic state, with the net spin free. The atoms were held in that search, so it can miss a state that is lower only once they have moved. For the states that count it found none more than 0.03 eV lower.", "With r²SCAN, VASP also relaxed the states that are stable or nearly so in a larger supercell, of 128 atoms whose images lie 16.0 Å apart, and corrected them likewise. That changed their energies by +0.21 eV at +1, +0.23 eV at 0, +0.23 eV at −1 and +0.13 eV at −2. In that cell they and the perfect crystal were last relaxed with four k-points in place of one, which by itself changed their energies by up to 0.07 eV, except that a state with a trapped or a widely spread carrier kept one, and takes that change from a state without it. One more state was run in that cell, but at a charge of 0, not every run there finished and came to rest, so its energy is less sure. DD-RSH-CAM wasn't run in that cell, and its energies at those charges are given the same changes. A still larger cell might move a level by up to as much again, either way. Any other charge takes the change of the nearest one that was repeated.", "As the Fermi level rises through the gap, the defect's charge seems to go from +1 to 0, then −1, then −2. (+1/0) isn't settled, and came out 0.31 eV above the valence-band top and 1.27 eV below the conduction-band bottom. (0/−1) isn't settled, and came out 0.64 eV above the valence-band top and 0.93 eV below the conduction-band bottom. (−1/−2) lies 1.06 eV above the valence-band top and 0.51 eV below the conduction-band bottom.", "Counting from the valence-band top, the study from r²SCAN's energies, in HSE06's gap of 1.4 eV, has (0/−1) at 0.71 eV; (−1/−2) at 1.08 eV. That puts (0/−1) 0.65 eV and (−1/−2) 0.27 eV below HSE06's conduction-band bottom. That study's energy at a charge of 0 isn't plain r²SCAN's, whose self-interaction tends to spread a carrier. The trapped hole's energy is taken from its orbital, as calculated in the same structure without that carrier. Not all of that study's levels are settled.", "At a charge of −1, it has 4 As at 2.38 to 2.43 Å, where Ga had 4 As at 2.45 Å. At a charge of 0, with one unpaired electron and 36% of the atoms' spin on one Pd, it has 4 As at 2.42 Å, where Ga had 4 As at 2.45 Å. At a charge of −2, with one unpaired electron and 43% of the atoms' spin on one Pd, it has 4 As at 2.41 Å, where Ga had 4 As at 2.45 Å. At a charge of +1, it has 4 As at 2.38 to 2.46 Å, where Ga had 4 As at 2.45 Å.", "The defect's own relaxation in DD-RSH-CAM gained 0.02 eV at +1, 0.01 eV at 0, 0.01 eV at −1, 0.01 eV at −2 and 0.01 eV at −3. With self-interaction taken out, the study in r²SCAN traps a hole 0.71 eV from the valence-band top, at a charge of 0. Methods can differ by half an eV or more on such a carrier, even on one structure.", "The following capture's numbers are only for information, and aren't settled, since its level isn't. At a charge of 0 the defect can capture an electron from the conduction-band bottom, which frees 0.93 eV. The atoms then move, by 3.6 amu^½ Å in mass-weighted distance, and give 0.20 eV to phonons, so the emission peaks at 0.73 eV. Of that relaxation, 0.03 eV is the correction for the cell's size, mostly for the ions' polarisation beyond it. The motion and its forces are only those within the cell. By the forces that set off that motion, the phonons' mean energy is 20 meV, and so the Huang–Rhys factor is 10. That makes the band 0.15 eV wide at half its height in the cold, and 0.25 eV at 300 K. The two states' parabolas cross 0.66 eV up, which is the classical barrier to capture without light. Any error in DD-RSH-CAM's gap passes into these energies.", "Where Pd has a partly filled d or f shell, its levels are less sure, since its starting structures and spins come from semilocal functionals, and a hybrid too can misplace such a shell. No sure result came of the search for a distortion that traps a hole at a charge of −1, so a lower state at a charge of 0 may have been missed."]}, "run_times": ["HSE06 single point, with a search for lower states, in our DFT code, 2 runs (54 atoms): 16 to 20 s each on one H200.", "HSE06 relaxation, with a search for lower states, in our DFT code (54 atoms): 11 s on one H100.", "HSE06 band edges of the host in our DFT code (2 atoms): 6 s on 16 vCPUs (AMD EPYC).", "HSE06 relaxation, with a search for lower states, in our DFT code, 8 runs (54 atoms): 18 to 29 s each on one H200.", "DD-RSH-CAM single point, with a search for lower states, in our DFT code (54 atoms): 31 s on one H100.", "DD-RSH-CAM relaxation, with a search for lower states, in our DFT code, 9 runs (54 atoms): 18 to 39 s each on one H200.", "DD-RSH-CAM band edges of the host in our DFT code (2 atoms): 7 s on 16 vCPUs (AMD EPYC).", "DD-RSH-CAM single point, with a search for lower states, in our DFT code (54 atoms): 14 s on one H200.", "HSE06 single point of a reference in our DFT code, 2 runs (1 to 4 atoms): 12 to 24 s each on 8 vCPUs (AMD EPYC).", "r²SCAN single point, with a search for lower states, in our DFT code, 4 runs (54 atoms): 32 to 154 s each on 8 vCPUs (AMD EPYC).", "r²SCAN single point of a reference in our DFT code, 2 runs (1 to 4 atoms): 3 to 4 s each on 8 vCPUs (AMD EPYC).", "G₀W₀ of the host in our DFT code (2 atoms): 6 s on 16 vCPUs (AMD EPYC).", "G₀W₀ of a doped supercell in our DFT code (54 atoms): 53 s on 16 vCPUs (AMD EPYC)."]}